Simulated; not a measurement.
{"formula": "Ag5Al2F12", "space_group": "C2/m", "property": "lattice thermal conductivity", "of": {"temperature_K": 600}, "method": {"name": "the phonons' Boltzmann equation with three-phonon, four-phonon and isotope scattering but none by spins, and wave-like tunnelling between branches, on forces from r²SCAN", "program": "The DFT code, phono3py 4.13 and FourPhonon 1.3, with our own scripts for the force constants", "known_error": "In our tests near 300 K, some in PBEsol, crystals that were too anharmonic for this method or had imaginary modes came out at 0.3 to 4 times the measured value."}, "notes": ["The crystal is taken as perfectly ordered, and any mixing of its elements on one kind of site, as in a solid solution, would usually lower the conductivity, and greatly if their masses differ widely.", "An element's sites are numbered in the order in which the structure lists them.", "Wavevectors q are in the reciprocal axes of the conventional cell.", "The remaining notes are on the crystal's structure and ground state.", "r²SCAN can choose the wrong magnetic order, or give one to a crystal that really has none."], "caution": "Some of these results are doubtful; see the notes after them.", "values": {"conductivity_W_per_m_K": null}, "structure": {"cell": {"a": 12.881, "b": 5.748, "c": 7.482, "beta": 108.1}, "sites": [["Ag", "2a", 0, 0, 0], ["Ag", "4i", 0.2907, 0, 0.1135], ["Ag", "4i", 0.2994, 0, 0.6808], ["Al", "4h", 0, 0.2493, 0.5], ["F", "4i", 0.0054, 0, 0.66], ["F", "4i", 0.495, 0, 0.3368], ["F", "8j", 0.132, 0.2405, 0.0616], ["F", "8j", 0.1426, 0.2568, 0.5642]], "relaxed_in": "r²SCAN", "starting_structure": "a calculated one from the Alexandria database"}, "ground_state": {"method": "r²SCAN", "program": "dft", "energy_above_hull_meV_per_atom": 66, "magnetic_order": "antiferromagnetic"}, "notes_on_the_results": {"notes": ["The conductivity isn't settled, since at 600 K the calculated widths of its phonons are on average 24.9% of their frequencies, counting none as over 100%, and we trust this perturbation theory only up to 8%. Without four-phonon scattering, whose calculated rates are unsure once they are so high, the mean width would be 15.6%. The fitted force constants give no imaginary phonon.", "The solution itself came to 0.84 W/(m K), as a mean over directions. That and the figures below may be far off, and count as no values. In our tests, crystals that were too anharmonic mostly came out at 0.4 to 0.9 times their measured conductivities, but CuI at 4 times. The force constants were fitted to the forces in 38 randomly displaced supercells, with Born charges found by perturbation theory with PBEsol+U, on the crystal as relaxed in that, with a U of 5 eV on Ag.", "By direction, the solution came to 0.68 W/(m K) along a, 1.43 along b and 0.40 along c, and its principal values are 0.40, 0.70 and 1.43. The lowest lies 2° from c.", "The forces are those of the antiferromagnetic state that was calculated, at 0 K. Its spins then have less symmetry than the crystal, so the fit averages the force constants over their domains, and misses the harmonic forces by 1.1%. Heat that the spins carry is left out, and so is their scattering of phonons. That scattering would lower the lattice's part, above all where the spins are disordered. In our test at 300 K, MnF₂, MnO and MnTe, and NiO and Fe₂O₃ with a U, came out at 0.7 to 1.4 times their measured conductivities, but Cr₂O₃ at 3.4 times.", "The heat capacity is 2.86 MJ/(m³ K). In displacements as large as classical thermal motion's, the cubic forces are 29% of the harmonic ones. The strongest bonds set that figure, which says little of a loosely held atom. Over all the modes, most of which carry little heat, the phonons' widths are on average 24.9% of their frequencies, and would be 15.6% without four-phonon scattering. Four-phonon collisions make 34% of the scattering of those that carry the heat.", "Half of the heat is carried by phonons below 178 cm⁻¹, and nine tenths below 542, in a spectrum that reaches 746 and whose widest gap runs from 607 to 677. Half is carried by free paths of over 0.61 nm, in modes that hold 4.4% of the heat capacity. Half is carried by phonons that are faster than 1.9 km/s, and half by those that live longer than 0.23 ps. These medians follow whichever modes still carry the heat, so more scattering can raise them. Those figures are of the mean over directions. In the worst one, half of the heat is carried by modes that hold 0.22% of the heat capacity, and the carriers' velocities have a median component that way of 1.6 km/s, and their lifetimes a median of 1.5 ps. In the best, those are 4.3%, 2.2 km/s and 0.20 ps.", "By frequency, in steps of 100 cm⁻¹ from zero, the shares of the heat are 42, 9, 10, 10, 14 and 12%, with 3% above 600. By branch, counted from the lowest at each wavevector, the first 6 carry 12, 13, 5, 2, 1 and 1%, and the other 51 together 66%.", "These are the 8 modes with the largest shares of the heat on this mesh of 378 wavevectors, each with its number of equivalent wavevectors, its frequency, speed and lifetime, and their joint share: branch 2 at q = (0, 0, 1/7), ×2, 9 cm⁻¹, 2.3 km/s, 10 ps, 2.3%; branch 3 at q = (0, 0, 1/7), ×2, 22 cm⁻¹, 3.2 km/s, 5.1 ps, 2.2%; branch 1 at q = (1/3, 1/9, −1/7), ×4, 16 cm⁻¹, 1.9 km/s, 3.6 ps, 1.1%; branch 2 at q = (1/3, 0, −1/7), ×2, 15 cm⁻¹, 1.9 km/s, 5.3 ps, 1.1%; branch 2 at q = (0, 1/9, 1/7), ×4, 17 cm⁻¹, 1.8 km/s, 4.5 ps, 1.1%; branch 1 at q = (0, 1/9, 1/7), ×4, 12 cm⁻¹, 1.7 km/s, 4.6 ps, 1.0%; branch 2 at q = (0, 1/9, 0), ×2, 10 cm⁻¹, 1.6 km/s, 7.4 ps, 0.8%; branch 4 at q = (1/3, 0, 0), ×2, 42 cm⁻¹, 3.8 km/s, 0.85 ps, 0.7%. The modes nearest Γ also stand for the longer waves that the mesh misses, so their shares, and those of the lowest frequencies, depend on the mesh. The four-phonon rates are sampled at random, so the lifetime and share of a mode that is scattered mostly that way can be far off.", "It would be 22% higher without four-phonon scattering, the same with one isotope of each element, and the same by relaxation times, which treat every collision as resisting the flow. Tunnelling between modes gives 63% of it, or 0.53 W/(m K), which is left out of the shares of the heat above. Our own correction for the longest sound waves, which phono3py's mesh samples poorly, gives 2% of the conductivity. In grains of 100 nm, whose walls scatter every phonon, it is 0.84 W/(m K), or 100% as much. That includes 0.53 W/(m K) of tunnelling, which was calculated again with the walls' scattering added to the modes' widths. Of the heat in those grains, tunnelling aside, half is carried below 194 cm⁻¹ and nine tenths below 545, and the lowest three branches carry 29%. With tunnelling, the conductivity within such a grain is 0.67 W/(m K) along a, 1.42 along b and 0.39 along c. Tunnelling isn't calculated again for the mean values without four-phonon scattering and with one isotope of each element, but is held at 0.53 W/(m K).", "By the fitted force constants, the lowest optical mode at Γ is 38 cm⁻¹, with 72% of its kinetic energy on Ag (33% on Ag2 and 24% on Ag3) and 23% on F; and the lowest mode of the waves that double the cell, at the zone-boundary point q = (1, 0, 0), is 15 cm⁻¹, moving the atoms mostly along c, with 67% of its kinetic energy on Ag (33% on Ag3 and 22% on Ag2) and 26% on F. Under 40 cm⁻¹ the fit can be off by tens of cm⁻¹, and can hide a weak instability. A mode can be low because its atoms are heavy, so these shares needn't show which atom is held most loosely.", "At 600 K its phonons are strongly damped. Heat then also shifts their frequencies, which is left out, and can change the value by a third or more.", "In its harmonic spectrum, by frozen waves, a mode at Γ or on the zone's boundary is too soft, beside the calculation's noise, to be sure of its frequency or that it's real.", "The remaining notes are on the crystal's structure and ground state.", "Without a U, the gap in r²SCAN of a compound with moments on an open d shell can be several times too narrow."]}, "run_times": {"this_property": ["Drawing of randomly displaced supercells: 3 s on 4 vCPUs (Intel Xeon).", "r²SCAN single point, 42 runs (spin-polarised): from 37 s (114 atoms, 4 k-points) to 9.3 min (190 atoms, 12 k-points) on 16 vCPUs (Intel Xeon), summing to 95 min.", "PBEsol+U single point, 3 runs (38 atoms, spin-polarised): from 19 s (24 k-points) to 80 s (80 k-points) on 16 vCPUs (Intel Xeon), summing to 2.0 min.", "PBEsol+U search for the lowest filling of the orbitals (38 atoms, 6 k-points, spin-polarised, light settings): 40 s on 4 vCPUs (Intel Xeon).", "PBEsol+U relaxation (38 atoms, 24 k-points, spin-polarised, 7 steps): 35 s on 16 vCPUs (Intel Xeon).", "PBEsol+U single point with band energies, 2 runs (38 atoms, 80 k-points, spin-polarised): 98 s (bands at 85 k-points) and 2.1 min (bands at 54 k-points) on 16 vCPUs (Intel Xeon).", "PBEsol+U DFPT permittivity and Born charges with their ground state (38 atoms, 48 k-points, further k-points of its own for the field's response, spin-polarised): 9.3 min on 16 vCPUs (Intel Xeon).", "phono3py and FourPhonon, phonon Boltzmann transport with three-phonon scattering and randomly sampled four-phonon processes, after a fit of force constants to given forces (19 atoms, 378 three-phonon q-points): 5.4 min on 16 vCPUs (AMD EPYC).", "Together these used 31 vCPU-hours."]}}